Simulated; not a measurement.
{"formula": "Co4NiIn5", "space_group": "P4/mmm", "property": "altermagnetism and spin splitting", "method": {"name": "r²SCAN", "program": "dft", "known_error": "Its classing of a given order agreed with a second analysis for all 137 antiferromagnets in our tests, so it is as sure as the calculated order and structure."}, "notes": ["The remaining notes are on the crystal's structure and ground state.", "r²SCAN puts the magnetic metals Cr, Fe and Co too low in energy beside many of their compounds, so one that has been made can seem unstable, most of all where that element is among its competing phases.", "r²SCAN can give a metal moments that are too large, or that the real one lacks, and can choose the wrong order."], "caution": "The crystal's structure or ground state is in some doubt; see the notes after the results.", "values": {"is_altermagnet": false, "largest_spin_moment_within_a_sphere_μB": 1.24}, "structure": {"cell": {"a": 3.116, "c": 15.632}, "sites": [["Ni", "1a", 0, 0, 0], ["Co", "2g", 0, 0, 0.1981], ["Co", "2g", 0, 0, 0.3997], ["In", "1d", 0.5, 0.5, 0.5], ["In", "2h", 0.5, 0.5, 0.0995], ["In", "2h", 0.5, 0.5, 0.2999]], "relaxed_in": "r²SCAN", "starting_structure": "a guess, made by putting other elements into a known structure and scaling its cell"}, "ground_state": {"method": "r²SCAN", "program": "dft", "energy_above_hull_meV_per_atom": 183, "magnetic_order": "antiferromagnetic"}, "notes_on_the_results": {"notes": ["In the calculated order, spins are opposed in half of the Co1–Co1 pairs at 3.12 Å and in half of the Co2–Co2 pairs at 3.12 Å. An element's sites are numbered as they come in the structure. The real crystal's pattern can be another.", "It isn't an altermagnet, since a translation takes one spin's atoms to the other's, which makes the two spins' bands the same at every k-point. None of the orders that were searched is one.", "The remaining notes are on the crystal's structure and ground state.", "In its magnetic order, a distortion strains the crystal by up to 1.5%, which is averaged out in the structure that is given."]}}